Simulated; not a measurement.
{"formula": "Cs2TlFeO4", "space_group": "I-4", "property": "effective masses", "method": {"name": "r²SCAN+U without spin–orbit coupling or phonons, as the bare bands' conductivity masses, averaged over each edge's carriers at 300 K", "program": "The DFT code and BoltzTraP2 26.3.1"}, "notes": ["A carrier's mass is the harmonic mean over directions.", "The distance to the next band is the least at one k-point, among the states within 0.1 eV of the edge.", "The moments are held in their order, which a real crystal may have lost at 300 K. Another order, even of nearly the same energy, can halve or double a heavy mass.", "These masses can depend strongly on the U, and with the same U two codes differed by a quarter in one of our tests. Real carriers in such a crystal may hop as small polarons, which are left out.", "The remaining notes are on the crystal's structure and ground state.", "In our tests on oxides, the gap in r²SCAN with a U missed measured ones by 0.5 eV on average, and was about as often too wide as too narrow.", "r²SCAN+U can choose the wrong magnetic order, or give one to a crystal that really has none."], "caution": "Some of these results are doubtful; see the notes after them.", "structure": {"cell": {"a": 6.295, "c": 8.206}, "sites": [["Cs", "2a", 0, 0, 0], ["Cs", "2c", 0, 0.5, 0.25], ["Tl", "2b", 0, 0, 0.5], ["Fe", "2d", 0, 0.5, 0.75], ["O", "8g", 0.117, 0.2736, 0.6299]], "relaxed_in": "r²SCAN+U (U = 2.5 eV on Fe)", "starting_structure": "a calculated one from the Alexandria database"}, "values": {"electron_mass_mₑ": 0.84, "electron_masses_by_direction_mₑ": {"in the ab plane": 0.64, "along c": 2.0}, "electron_density_of_states_mass_mₑ": 0.85, "effective_density_of_conduction_states_at_300_K_per_cm3": 2e+19, "distance_to_the_next_conduction_band_of_its_spin_eV": 0.69, "hole_mass_mₑ": 13, "hole_masses_by_direction_mₑ": {"in the ab plane": 11, "along c": 17}, "hole_density_of_states_mass_mₑ": 12, "effective_density_of_valence_states_at_300_K_per_cm3": 9.9e+20, "distance_to_the_next_valence_band_of_its_spin_eV": 0.12}, "ground_state": {"method": "r²SCAN+U", "program": "dft", "energy_above_hull_meV_per_atom": 35, "magnetic_order": "antiferromagnetic"}, "notes_on_the_results": {"notes": ["The magnetic cell is twice as large as the crystal's primitive cell. That folds the bands, so the next band can be the same one, brought from another wavevector."], "on_the_method": {"known_error": "We have no test on magnets or on bands as narrow as its holes', whose masses depend strongly on the functional and the U, and whose real carriers often hop as small polarons."}}, "run_times": {"this_property": ["r²SCAN+U single point with band energies, 5 runs (16 atoms, 108 k-points, spin-polarised): from 19 s (bands at 35 k-points) to 2.5 min (bands at 320 k-points) on 16 vCPUs (Intel Xeon), summing to 6.6 min.", "BoltzTraP2, band interpolation and Boltzmann transport (16 atoms, 8 bands, 296 irreducible k-points): 4 s on 4 vCPUs (AMD EPYC).", "Together these used 1.8 vCPU-hours."]}}